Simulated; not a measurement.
{"formula": "ThZnGe2", "space_group": "I4/mmm", "property": "Bader charges", "method": {"name": "r²SCAN, with Bader's analysis of the density", "program": "our DFT code", "known_error": "In our tests on over 100 crystals, our DFT code's and VASP's mean charges of an element differed by 0.01 e in the median, and by about 0.3 e at most, in perchlorates, where our DFT code's match a calculation with all the electrons."}, "notes": ["Sites are numbered by element in the order of the structure's list, and are given only where an element's atoms differ by 0.05 e or more.", "A Bader charge is not an oxidation state: in a salt it's usually smaller, and in an alloy it also counts how the atoms share the space.", "Our own script averages the atoms' charges, and gives any maximum of the density on a bond between two like atoms of a non-metal or metalloid to those atoms.", "Electrons between the atoms, as in an electride, count as an atom's unless the density has a maximum there.", "The values leave out spin–orbit coupling."], "values": {"mean_charges_e": {"Th": 1.71, "Zn": 0.12, "Ge": -0.92}, "charges_of_unlike_sites_e": {"Ge1": -0.75, "Ge2": -1.08}, "mean_basin_volumes_Å3": {"Th": 22.9, "Zn": 14.9, "Ge": 23.2}}, "structure": {"cell": {"a": 4.052, "c": 20.54}, "sites": [["Th", "4e", 0, 0, 0.1129], ["Zn", "4d", 0, 0.5, 0.25], ["Ge", "4c", 0, 0.5, 0], ["Ge", "4e", 0, 0, 0.3294]], "relaxed_in": "r²SCAN", "starting_structure": "a calculated one from the Alexandria database"}, "ground_state": {"method": "r²SCAN", "program": "our DFT code", "energy_above_hull_meV_per_atom": 0, "magnetic_order": "none"}, "run_times": {"this_property": ["Our DFT code, r²SCAN single point with Bader charges (8 atoms, 576 k-points): 23 s on 4 vCPUs (Intel Xeon)."]}}